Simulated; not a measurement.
{"formula": "TaRhCu", "space_group": "Ama2", "property": "electric field gradients and quadrupole couplings", "method": {"name": "r²SCAN", "program": "dft", "known_error": "In our tests on 74 crystals, 83 quadrupole couplings of various elements lay typically 10% from the measured ones, and within 25% four times in five, though small ones can be far off."}, "notes": ["The gradients are for atoms at rest. Vzz is the tensor's principal value of largest size. A coupling is the size of eQVzz/h, for the isotope's tabulated quadrupole moment Q (Stone, IAEA, INDC(NDS)-0833, 2021).", "Spin–orbit coupling is left out, which can move the gradients at and beside Ta. In our tests it moved some heavy elements' by next to nothing, and Bi's in Bi₂Se₃ by over half."], "caution": "Some of these results are doubtful; see the notes after them.", "values": {"sites": {"Ta": {"Vzz_1e21_V_per_m2": 4.87, "asymmetry": 0.41, "isotope": "181Ta", "quadrupole_coupling_size_MHz": 373, "highest_NQR_line_MHz": 78.6}, "Rh": {"Vzz_1e21_V_per_m2": -7.04, "asymmetry": 0.47}, "Cu": {"Vzz_1e21_V_per_m2": -0.66, "asymmetry": 0.36, "Vzz_axis": "at 20° to its shortest bond (to Ta)", "isotope": "63Cu", "quadrupole_coupling_size_MHz": 3.49, "highest_NQR_line_MHz": 1.78}}}, "structure": {"cell": {"a": 4.612, "b": 4.657, "c": 8.113}, "sites": [["Ta", "4b", 0.25, 0.2246, 0], ["Rh", "4b", 0.25, 0.2134, 0.3396], ["Cu", "4b", 0.25, 0.2195, 0.6712]], "relaxed_in": "r²SCAN", "starting_structure": "a calculated one from the Alexandria database"}, "ground_state": {"method": "r²SCAN", "program": "dft", "energy_above_hull_meV_per_atom": 38, "magnetic_order": "none"}, "notes_on_the_results": {"notes": ["By Löwdin's projections, Cu's d orbitals hold 9.64 electrons, and dxy + dx²−y² − (dxz + dyz)/2 − dz² is +0.03, with z along the axis of Vzz. These counts move charge from anions to cations, so they compare only between sites with like neighbours, and to about 0.03 electron. A positive imbalance makes Vzz more positive, but uneven p orbitals, which aren't counted, often outweigh it.", "At Ta and Rh, a coarser mesh of k-points may change the gradient by up to a quarter, or by 0.04 × 10²¹ V/m² where it is small."]}, "run_times": {"this_property": ["r²SCAN single point with electric field gradients (6 atoms, 4,500 k-points): 18 s on 16 vCPUs (AMD EPYC).", "r²SCAN single point with electric field gradients (6 atoms, 2,160 k-points): 74 s on 4 vCPUs (Intel Xeon).", "r²SCAN single point (6 atoms, 972 k-points): 69 s on 4 vCPUs (Intel Xeon).", "Together these used 14 vCPU-minutes."]}}